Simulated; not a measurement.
{"formula": "C4H4CaO6", "space_group": "C2/c", "property": "point defect", "of": {"defect": "Ca vacancy"}, "method": {"name": "r²SCAN+rVV10 supercell at one k-point, searched from several starting structures in PBEsol, corrected for its size, and set against HSE06's band edges", "program": "VASP 6.6.1, with our DFT code for the band edges and the permittivity, and pydefect 0.10.1 for the correction"}, "notes": ["Charges from +2 to −2 were calculated, in a supercell of 120 atoms whose images lie 9.6 Å apart. There, at one mean-value k-point, away from Γ, VASP relaxed 14 defect structures with PBEsol, and then, with r²SCAN+rVV10, the best at each charge that the defect held. A relaxation stops, often at its first step in the second functional, once it is predicted to gain under 4 meV more in the first or 8 meV in the second, and that gain is counted. One that runs out of steps may have up to 50 meV left. The size correction (after Kumagai and Oba) uses a static permittivity of 4.7 to 5.5 by axis.", "Two or more of the vacancy's holes can bond the anions around it in many ways, and the search began from few of those. In our tests on cations' vacancies a wider one lowered some states by over 1 eV, and changed the stable charges of 25 of 38, mostly by adding a positive one low in the gap. So at the charges that hold that many holes the energy may be too high, and a stable charge or a level may be missing or wrong.", "The remaining notes are on the crystal's structure and ground state.", "The gap in r²SCAN+rVV10 is typically 20 to 30% too narrow, by our tests."], "caution": "Some of these results are doubtful; see the notes after them.", "values": {"host_band_gap_eV": 6.31, "stable_charges": [0, -2], "further_charges_may_be_stable": true, "transition_levels": [{"charges": "0/-2", "above_valence_band_eV": 3.01, "below_conduction_band_eV": 3.3}], "formation_energy_with_fermi_level_at_valence_band_top_eV": {"0": 2.89, "-1": 6.54, "-2": 8.91}, "formation_energy_with_fermi_level_in_mid_gap_eV": 2.6, "growth_for_these_energies": {"chemical_potentials_from_elements_at_0_K_eV": {"Ca": -6.19}, "in_equilibrium_with": ["the phases into which the crystal would decompose, in its place", "elemental C", "solid CO₂ from the Materials Project", "solid CaCO₃ from the Materials Project", "solid CaCO₃·6H₂O from the Materials Project"]}}, "structure": {"cell": {"a": 17.462, "b": 7.839, "c": 9.404, "beta": 121.6}, "sites": [["Ca", "8f", 0.1249, 0.2308, 0.2989], ["H", "8f", 0.0745, 0.4044, 0.8511], ["H", "8f", 0.1313, 0.1044, 0.9347], ["H", "8f", 0.1549, 0.4186, 0.6509], ["H", "8f", 0.2298, 0.2237, 0.8866], ["C", "8f", 0.0262, 0.305, 0.5317], ["C", "8f", 0.1146, 0.351, 0.6906], ["C", "8f", 0.1656, 0.1863, 0.7763], ["C", "8f", 0.1886, 0.088, 0.6638], ["O", "8f", 0.0329, 0.2305, 0.419], ["O", "8f", 0.0482, 0.3393, 0.9859], ["O", "8f", 0.1048, 0.4605, 0.7988], ["O", "8f", 0.1152, 0.0805, 0.8193], ["O", "8f", 0.1695, 0.0676, 0.1419], ["O", "8f", 0.2261, 0.1683, 0.5999]], "relaxed_in": "r²SCAN+rVV10", "starting_structure": "a measured one from the Crystallography Open Database"}, "ground_state": {"method": "r²SCAN+rVV10", "program": "our DFT code", "energy_above_hull_meV_per_atom": 133, "magnetic_order": "none"}, "notes_on_the_results": {"notes": ["Aligned by the mean electrostatic potential, HSE06's valence-band top lies 0.79 eV below r²SCAN+rVV10's, and its conduction-band bottom 0.56 eV above r²SCAN+rVV10's, whose gap is 4.96 eV with the supercell's settings. Unless it is said below, a deep level stays put while those edges move, so its depth changes by that edge's shift.", "The level (0/−2) takes more than one electron at once (negative U), and there the charge −1 lies 0.64 eV higher.", "At a charge of 0, one C atom nearby moves 1.1 Å towards the site, and then has 2 O at 1.17 Å, and one H and one O have formed a bond of 1.02 Å. At a charge of −2, its 8 nearest O (at first 2.37 to 2.65 Å away) move by 0.1 to 0.4 Å outwards, and its nearest C (at first 2.89 Å away) moves about 0.1 Å outwards.", "By these energies the crystal can't form from H₂ and O₂ at 1000 K and 1 bar (−0.71 eV for H and −1.10 eV for O), so, of the growths that its competing phases allow, the one that needs the least of those gases is taken, whether or not it is the best. These energies put the crystal 133 meV per atom above its competing phases of other formulas, so it is taken as level with them, which narrows the chemical potentials' range or fixes them.", "These further numbers aren't settled. A state at a charge of +1 isn't counted, since a carrier is too loosely held for this method to be trusted on its energy. If it is counted, then by r²SCAN+rVV10's own states, at +1, 0, −1 and −2, (+1/0) lies 0.14 eV above the valence-band top. A carrier in a wide orbital is counted from its band edge there, and moves with it from r²SCAN to HSE06. The energy of so spread a hole depends on the cell. At its one k-point, the perfect crystal's highest filled level lies 0.05 eV below the valence-band top.", "With the Fermi level less than 1.85 eV below the conduction-band bottom its energy is below zero, so it would form until it had pushed the Fermi level back. No growth is in equilibrium with so unstable a crystal. Its own atoms' chemical potentials are on average 0.13 eV higher than those that are used, and one element's may be many times that, which would shift the formation energies, but not the levels.", "The size correction reaches 1.8 eV, so the energy at a charge of −2 is less sure. Only the nearest neighbours are listed, so longer bonds may be left out. HSE06 often makes so wide a gap too narrow, by a few tenths of an eV or, in the widest, by over 2 eV, so levels may lie further from one edge or both than is given, and one just inside the true gap may be missed. The edges' error also passes into the formation energies of charged states, and of those with a shallow or localised carrier."], "on_the_method": {"known_error": "This sort of defect wasn't checked systematically, but donors' levels deeper than 0.1 eV were 0.4 eV from measured ones on average, and anion vacancies' 0.6 eV; formation energies were 0.5 eV off for Schottky and Frenkel pairs, nearly all in halides, and a like calculation of neutral oxygen vacancies was 0.8 eV off."}}, "run_times": {"this_property": ["Our DFT code, r²SCAN single point, 2 runs (60 atoms): 9 s (24 k-points) and 16 s (72 k-points) on 16 vCPUs (AMD EPYC).", "Our DFT code, r²SCAN single point with band energies, 4 runs (60 atoms): from 12 s (24 k-points, bands at 15 k-points) to 33 s (24 k-points, bands at 64 k-points) on 16 vCPUs, summing to 75 s.", "Our DFT code, HSE06 single point (60 atoms, 16 k-points): 1.9 min on 16 vCPUs (AMD EPYC).", "Our DFT code, r²SCAN DFPT Γ-point phonons, permittivity and Born charges with their ground state (60 atoms, 24 k-points, further k-points of its own for the field's response): 5.1 min on 16 vCPUs (Intel Xeon).", "pydefect, finite-size charge corrections, 13 runs: 2 to 3 s each on 4 vCPUs (AMD EPYC), summing to 32 s.", "Its runs, timed or not, include those on the perfect crystal, and any on an element, but not those behind its hull of competing phases."]}}